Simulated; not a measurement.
{"formula": "Na3SbO4", "space_group": "P2/c", "property": "phonon spectrum", "method": {"name": "harmonic phonons by finite displacements in r²SCAN", "program": "The DFT code for the forces and phonopy 4.13 for the interpolation, with our own scripts for the force constants and sums", "known_error": "In our tests of r²SCAN on insulators without moments, the highest optical frequency at Γ, without any longitudinal shift, was typically 1.3% from the measured one (91 crystals) and the entropy at 298 K 1.2% (62), with nine in ten within about 6 and 4%, but one soft polar mode was 30% too low."}, "notes": ["The force constants are from frozen waves at 8 distinct wavevectors, on a superlattice that is at least 10 Å across.", "The LO–TO splitting is from Born charges and ε∞ found by perturbation theory with r²SCAN.", "The optical frequencies at Γ are without the shift of the longitudinal modes.", "The sums over the modes are given whether or not the crystal survives to each temperature, and leave out anharmonicity and thermal expansion.", "An instability between the calculated wavevectors could be missed, as could a weak one to a uniform strain.", "The Debye temperature is that of a Debye spectrum with the same mean frequency, and can lie far from the usual one, which rests on the sound waves.", "The dispersion's lines are in the reciprocal axes of the conventional cell, and run from Γ up to the wave that doubles the primitive cell. A point with * is interpolated, which is least sure for the lowest branches, and can make a real mode imaginary. At ζ = 0 the longitudinal modes have their shift for that direction.", "Wavevectors q are in the reciprocal axes of the conventional cell.", "The values leave out spin–orbit coupling.", "The remaining notes are on the crystal's structure and ground state.", "The gap in r²SCAN is typically 20 to 30% too narrow, by our tests."], "values": {"has_imaginary_modes": false, "highest_frequency_cm-1": 682, "optical_frequencies_at_gamma_cm-1": [87, 113, 119, 129, 131, 144, 168, 187, 191, 201, 218, 220, 225, 230, 239, 246, 272, 279, 283, 289, 294, 308, 309, 318, 318, 352, 368, 374, 378, 394, 398, 412, 428, 450, 471, 477, 483, 491, 537, 557, 564, 599, 600, 636, 664], "highest_longitudinal_frequency_at_gamma_cm-1": 682, "frequencies_at_zone_boundary_cm-1": {"q = (0, 1/2, 0)": [58, 68, 76, 111, 113, 128, 132, 137, 142, 155, 172, 195, 198, 210, 214, 220, 228, 250, 270, 270, 271, 277, 298, 303, 312, 315, 316, 316, 356, 363, 376, 382, 386, 411, 417, 439, 458, 478, 484, 488, 492, 559, 567, 593, 599, 599, 671, 672], "q = (1/2, 0, 0)": [67, 73, 91, 95, 121, 131, 137, 147, 160, 167, 174, 183, 191, 202, 217, 220, 229, 244, 257, 267, 279, 281, 289, 292, 310, 317, 325, 346, 350, 354, 368, 369, 389, 393, 428, 429, 461, 463, 481, 485, 536, 540, 553, 567, 599, 636, 655, 675], "q = (0, 0, 1/2)": [86, 86, 109, 109, 124, 124, 143, 143, 153, 153, 188, 188, 195, 195, 209, 209, 226, 226, 262, 262, 283, 283, 295, 295, 306, 306, 335, 335, 350, 350, 366, 366, 406, 406, 453, 453, 474, 474, 479, 479, 529, 529, 560, 560, 633, 633, 651, 651], "q = (1/2, 1/2, 0)": [86, 96, 111, 114, 121, 126, 132, 140, 149, 167, 181, 191, 192, 198, 207, 209, 235, 248, 254, 264, 269, 269, 284, 307, 313, 323, 334, 340, 347, 347, 364, 378, 381, 408, 408, 445, 461, 472, 485, 496, 544, 553, 554, 568, 601, 633, 657, 662], "q = (1/2, 1/2, 1/2)": [91, 91, 106, 106, 121, 121, 140, 140, 156, 156, 189, 189, 199, 199, 209, 209, 227, 227, 248, 248, 273, 273, 294, 294, 309, 309, 318, 318, 361, 361, 376, 376, 406, 406, 427, 427, 481, 481, 506, 506, 526, 526, 575, 575, 599, 599, 656, 656], "q = (0, 1/2, 1/2)": [93, 93, 106, 106, 122, 122, 151, 151, 154, 154, 187, 187, 203, 203, 216, 216, 231, 231, 261, 261, 267, 267, 290, 290, 306, 306, 333, 333, 349, 349, 369, 369, 418, 418, 439, 439, 469, 469, 494, 494, 532, 532, 562, 562, 623, 623, 653, 653], "q = (1/2, 0, 1/2)": [96, 96, 113, 113, 121, 121, 126, 126, 150, 150, 186, 186, 189, 189, 200, 200, 233, 233, 250, 250, 282, 282, 294, 294, 302, 302, 327, 327, 372, 372, 377, 377, 394, 394, 450, 450, 462, 462, 500, 500, 540, 540, 570, 570, 601, 601, 653, 653]}, "dispersion_cm-1": {"(ζ, 0, 0)": {"ζ = 0": [0, 0, 0, 95, 113, 119, 131, 144, 157, 168, 187, 191, 201, 218, 221, 225, 230, 239, 246, 272, 279, 283, 291, 294, 308, 316, 318, 318, 355, 368, 374, 394, 398, 400, 412, 428, 455, 471, 477, 483, 522, 537, 557, 564, 600, 636, 664, 674], "ζ = 1/4*": [41, 48, 86, 95, 109, 123, 128, 152, 159, 163, 179, 193, 194, 209, 218, 219, 237, 238, 250, 266, 282, 283, 296, 297, 307, 309, 320, 336, 353, 360, 371, 380, 392, 396, 425, 427, 458, 465, 481, 486, 530, 534, 556, 566, 599, 636, 659, 675], "ζ = 1/2": [67, 73, 91, 95, 121, 131, 137, 147, 160, 167, 174, 183, 191, 202, 217, 220, 229, 244, 257, 267, 279, 281, 289, 292, 310, 317, 325, 346, 350, 354, 368, 369, 389, 393, 428, 429, 461, 463, 481, 485, 536, 540, 553, 567, 599, 636, 655, 675]}, "(0, ζ, 0)": {"ζ = 0": [0, 0, 0, 87, 113, 129, 131, 144, 148, 168, 187, 191, 201, 218, 220, 225, 232, 239, 246, 272, 283, 289, 290, 294, 308, 309, 318, 318, 352, 368, 374, 378, 398, 412, 421, 450, 451, 471, 483, 484, 491, 557, 564, 599, 599, 600, 664, 678], "ζ = 1/4*": [32, 48, 72, 82, 112, 130, 136, 141, 149, 153, 184, 194, 199, 208, 220, 226, 227, 247, 257, 272, 274, 287, 291, 299, 311, 311, 316, 318, 353, 365, 377, 378, 392, 411, 419, 444, 454, 474, 483, 489, 490, 558, 565, 596, 599, 600, 666, 677], "ζ = 1/2": [58, 68, 76, 111, 113, 128, 132, 137, 142, 155, 172, 195, 198, 210, 214, 220, 228, 250, 270, 270, 271, 277, 298, 303, 312, 315, 316, 316, 356, 363, 376, 382, 386, 411, 417, 439, 458, 478, 484, 488, 492, 559, 567, 593, 599, 599, 671, 672]}, "(0, 0, ζ)": {"ζ = 0": [0, 0, 0, 104, 113, 119, 129, 131, 144, 168, 187, 192, 201, 218, 221, 225, 230, 246, 250, 272, 279, 283, 291, 294, 308, 309, 318, 318, 368, 368, 374, 394, 398, 412, 428, 450, 471, 473, 477, 483, 522, 537, 557, 564, 600, 636, 663, 664], "ζ = 1/4*": [57, 57, 97, 107, 111, 121, 123, 139, 151, 168, 174, 194, 196, 208, 214, 216, 220, 247, 254, 269, 287, 289, 292, 301, 305, 305, 320, 323, 359, 359, 371, 381, 400, 409, 438, 452, 470, 474, 482, 484, 524, 532, 558, 563, 610, 640, 653, 662], "ζ = 1/2": [86, 86, 109, 109, 124, 124, 143, 143, 153, 153, 188, 188, 195, 195, 209, 209, 226, 226, 262, 262, 283, 283, 295, 295, 306, 306, 335, 335, 350, 350, 366, 366, 406, 406, 453, 453, 474, 474, 479, 479, 529, 529, 560, 560, 633, 633, 651, 651]}}, "density_of_states": {"bin_width_cm-1": 40, "percent_of_modes": [0, 2, 8, 10, 8, 8, 8, 10, 7, 8, 5, 6, 5, 4, 4, 3, 4]}, "mean_frequency_cm-1": 325, "mean_frequency_by_element_cm-1": {"Na": 214, "Sb": 231, "O": 431}, "debye_temperature_of_the_mean_frequency_K": 623, "widest_gap_cm-1": 0, "zero_point_energy_meV_per_atom": 60.4, "vibrational_free_energy_meV_per_atom": {"50 K": 60, "100 K": 59, "200 K": 50, "298 K": 32, "600 K": -57, "1000 K": -233}, "vibrational_entropy_J_per_K_mol_atoms": {"50 K": 1.1, "100 K": 4.7, "200 K": 13.1, "298 K": 20.3, "600 K": 35.7, "1000 K": 48.0}, "isochoric_heat_capacity_J_per_K_mol_atoms": {"50 K": 2.7, "100 K": 8.2, "200 K": 16.1, "298 K": 19.9, "600 K": 23.5, "1000 K": 24.4}, "isochoric_specific_heat_at_298_K_J_per_g_K": 0.626, "mean_on_site_force_constant_N_per_m": {"Na": 72, "Sb": 560, "O": 193}, "rms_displacement_along_one_axis_at_298_K_Å": {"Na": 0.113, "Sb": 0.062, "O": 0.079}, "rms_displacement_along_one_axis_at_0_K_Å": {"Na": 0.064, "Sb": 0.03, "O": 0.054}, "rms_displacement_by_axis_at_298_K_Å": {"Na": {"a": 0.109, "b": 0.114, "c": 0.113}, "Sb": {"a": 0.066, "b": 0.062, "c": 0.057}, "O": {"a": 0.08, "b": 0.079, "c": 0.079}}}, "structure": {"cell": {"a": 5.772, "b": 6.566, "c": 5.427, "beta": 109.46}, "sites": [["Na", "2e", 0, 0.1018, 0.25], ["Na", "2e", 0, 0.6249, 0.25], ["Na", "2f", 0.5, 0.8851, 0.25], ["Sb", "2f", 0.5, 0.3684, 0.25], ["O", "4g", 0.2723, 0.1667, 0.0409], ["O", "4g", 0.3036, 0.4032, 0.5009]], "relaxed_in": "r²SCAN", "starting_structure": "a measured one from the Crystallography Open Database"}, "ground_state": {"method": "r²SCAN", "program": "dft", "energy_above_hull_meV_per_atom": 0, "magnetic_order": "none"}, "notes_on_the_results": {"notes": ["The zone's boundary is listed only where a wave doubles the cell. The softest mode there has 59% of its kinetic energy on Sb, 27% on O and 15% on Na.", "The spectrum has no gap wider than 6 cm⁻¹."]}, "run_times": {"this_property": ["r²SCAN single point, 29 runs (16 atoms, 96 k-points): 19 to 30 s each on 4 vCPUs (AMD EPYC), summing to 12 min.", "r²SCAN single point, 86 runs (32 atoms, 48 k-points): 11 to 24 s each on 16 vCPUs (AMD EPYC), summing to 24 min.", "r²SCAN DFPT permittivity and Born charges with their ground state (16 atoms, 48 k-points, further k-points of its own for the field's response): 18 s on 16 vCPUs (AMD EPYC).", "phonopy, phonon spectrum and thermal properties from given force constants (16 atoms): 6 s on 4 vCPUs (AMD EPYC).", "phonopy, phonon density of states from given force constants (16 atoms): 4 s on 4 vCPUs (AMD EPYC).", "phonopy, phonon dispersion from given force constants (16 atoms): 2 s on 4 vCPUs (AMD EPYC).", "Together these used 7.4 vCPU-hours."]}}